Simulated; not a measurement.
{"formula": "Sc6Ru5Pt", "space_group": "Immm", "property": "relaxed structure and formation energy", "method": {"name": "r²SCAN", "program": "dft", "known_error": "On alloys and other crystals with few anions or none in our tests, it missed measured formation enthalpies by 0.05 eV per atom and volumes by 1.5% on average. Its competing phases and elements may have used any of our builds. Put on one zero, their energies agreed within 0.13 meV per atom in nine of ten, but about one magnetic run in fifty ended in another state."}, "notes": ["A learned potential took the relaxation's first steps, and DFT finished it. No distortion of lower symmetry was looked for, except any that an order of spins or orbitals brings, so the crystal may be unstable against one.", "The values with spin–orbit coupling rest on a further run, with no atom moved. All the others leave it out.", "The hull is built from a list of measured and predicted phases of these elements, in the same method. Most of those were relaxed by a learned potential and then loosely by DFT, which in a few left the potential's cell as it was.", "In our tests the cohesive energies of 22 transition metals missed by 0.4 eV per atom on average, and a compound carries its elements' errors in proportion.", "The states at the Fermi level are averaged over about 0.1 eV.", "A label such as Sc1 counts that element's sites, in the structure's order.", "The formation energy is relative to hcp Sc (ferromagnetic in r²SCAN, unlike the real metal; the moments lower that metal by about 40 meV per Sc atom), hcp Ru and fcc Pt."], "caution": "Some of these results are doubtful; see the notes after them.", "values": {"formation_energy_eV_per_atom": -0.739, "energy_above_hull_meV_per_atom": 0, "cohesive_energy_eV_per_atom": 5.85, "band_gap_eV": 0.0, "states_at_fermi_level_per_eV_per_atom": 0.52, "unenhanced_sommerfeld_coefficient_mJ_per_K2_per_mol_of_atoms": 1.22, "density_g_per_cm3": 8.17, "volume_Å3_per_atom": 16.43, "magnetic_order": "none", "formation_energy_with_spin_orbit_eV_per_atom": -0.734, "band_gap_with_spin_orbit_eV": 0.0, "states_at_fermi_level_with_spin_orbit_per_eV_per_atom": 0.52, "dimensions_of_bonding": 3, "is_polar": false, "nearest_neighbours_Å": {"Sc–Ru": 2.75, "Sc–Pt": 2.8}, "neighbours": {"Sc1": "6 Ru (4 at 2.75 and 2 at 2.78 Å), 2 Pt at 2.80 Å and 6 Sc (1 at 3.12, 4 at 3.23 and 1 at 3.30 Å)", "Sc2": "7 Ru (2 at 2.75, 2 at 2.76 and 3 at 2.79 Å), 1 Pt at 2.81 Å and 6 Sc at 3.15 to 3.25 Å", "Ru1": "8 Sc (4 at 2.75 and 4 at 2.79 Å), 4 Ru at 3.20 Å and 2 Pt at 3.21 Å", "Ru2": "8 Sc (4 at 2.75 and 4 at 2.76 Å) and 6 Ru (2 at 3.20, 2 at 3.21 and 2 at 3.22 Å)", "Ru3": "8 Sc (2 at 2.75, 2 at 2.78 and 4 at 2.79 Å), 2 Pt at 3.18 Å and 4 Ru (2 at 3.21 and 2 at 3.22 Å)", "Pt": "8 Sc (4 at 2.80 and 4 at 2.81 Å) and 6 Ru (4 at 3.18 and 2 at 3.21 Å)"}, "lowest_mixture_of_other_formulas": [{"formula": "Sc4Ru3Pt", "space_group": "R-3m", "share_of_atoms": 0.667, "formation_energy_eV_per_atom": -0.826, "structure_is_from": "Alexandria"}, {"formula": "ScRu", "space_group": "Pm-3m", "share_of_atoms": 0.333, "formation_energy_eV_per_atom": -0.559, "structure_is_from": "the Materials Project"}], "energy_above_that_mixture_meV_per_atom": -2}, "structure": {"cell": {"a": 4.532, "b": 6.413, "c": 13.566}, "sites": [["Sc", "4g", 0, 0.2429, 0], ["Sc", "8l", 0, 0.2536, 0.3308], ["Ru", "2b", 0, 0.5, 0.5], ["Ru", "4i", 0, 0, 0.1669], ["Ru", "4j", 0.5, 0, 0.3351], ["Pt", "2c", 0.5, 0.5, 0]], "relaxed_in": "r²SCAN", "before_relaxation": {"source": "a guess, made by putting other elements into a known structure and scaling its cell", "space_group": "Immm", "cell": {"a": 4.557, "b": 6.451, "c": 13.624}, "sites": [["Sc", "4g", 0, 0.2414, 0], ["Sc", "8l", 0, 0.2544, 0.3298], ["Ru", "2b", 0, 0.5, 0.5], ["Ru", "4i", 0, 0, 0.1665], ["Ru", "4j", 0.5, 0, 0.3354], ["Pt", "2c", 0.5, 0.5, 0]]}}, "notes_on_the_results": {"notes": ["Another structure of this formula, one from Alexandria in space group Cmmm, lies 1 meV per atom above the crystal, which counts as a tie, and has nearly the same volume.", "No lower state came from starting with parallel or opposed spins."]}, "run_times": {"relaxation_and_ground_state": ["The learned potential PET-MAD, first guess at the structure, which DFT may not use (12 atoms): 9 s on 4 vCPUs (AMD EPYC).", "r²SCAN single point, 9 runs (12 atoms): from 17 s (160 k-points, light settings) to 57 s (160 k-points, spin-polarised, light settings) on 4 vCPUs (Intel Xeon), summing to 5.3 min.", "r²SCAN single point, 2 runs: 6 s (12 atoms, 480 k-points) and 27 s (24 atoms, 80 k-points, spin-polarised, light settings) on 16 vCPUs.", "r²SCAN relaxation, 2 runs (12 atoms, 4 steps): 16 s (192 k-points) and 21 s (480 k-points) on 16 vCPUs (Intel Xeon).", "r²SCAN single point with band energies (12 atoms, 240 k-points, bands at 193 k-points): 19 s on 16 vCPUs (Intel Xeon).", "r²SCAN single point with density of states (12 atoms, 135 k-points, 1,080-point k-mesh for the density of states): 9 s on 16 vCPUs (Intel Xeon).", "r²SCAN+SOC single point with density of states (12 atoms, 135 k-points, 1,080-point k-mesh for the density of states): 52 s on 16 vCPUs (Intel Xeon).", "Together these used 62 vCPU-minutes."]}}